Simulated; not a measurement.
{"formula": "Ba2Zn5Ge3", "space_group": "Ibam", "property": "Bader charges", "method": {"name": "r²SCAN, with Bader's analysis of the density", "program": "our DFT code", "known_error": "In our tests on over 100 crystals, our DFT code's and VASP's mean charges of an element differed by 0.01 e in the median, and by about 0.3 e at most, in perchlorates, where our DFT code's match a calculation with all the electrons."}, "notes": ["Sites are numbered by element in the order of the structure's list, and are given only where an element's atoms differ by 0.05 e or more.", "A Bader charge is not an oxidation state: in a salt it's usually smaller, and in an alloy it also counts how the atoms share the space.", "Our own script averages the atoms' charges, and gives any maximum of the density on a bond between two like atoms of a non-metal or metalloid to those atoms.", "Electrons between the atoms, as in an electride, count as an atom's unless the density has a maximum there."], "values": {"mean_charges_e": {"Ba": 1.23, "Zn": -0.02, "Ge": -0.79}, "charges_of_unlike_sites_e": {"Zn1": 0.16, "Zn2": -0.01, "Zn3": -0.11, "Ge1": -0.63, "Ge2": -0.87}, "mean_basin_volumes_Å3": {"Ba": 25.6, "Zn": 18.0, "Ge": 24.8}}, "structure": {"cell": {"a": 10.744, "b": 12.753, "c": 6.286}, "sites": [["Ba", "8j", 0.2423, 0.3759, 0], ["Zn", "4a", 0, 0, 0.25], ["Zn", "8g", 0, 0.2372, 0.25], ["Zn", "8j", 0.1196, 0.6275, 0], ["Ge", "4b", 0.5, 0, 0.25], ["Ge", "8j", 0.1346, 0.1236, 0]], "relaxed_in": "r²SCAN", "starting_structure": "a calculated one from the Alexandria database"}, "ground_state": {"method": "r²SCAN", "program": "our DFT code", "energy_above_hull_meV_per_atom": 16, "magnetic_order": "none"}, "run_times": {"this_property": ["Our DFT code, r²SCAN single point with Bader charges (20 atoms, 256 k-points): 47 s on 16 vCPUs (Intel Xeon)."]}}